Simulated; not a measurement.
{"formula": "OsO2", "space_group": "P4_2/mnm", "property": "relaxed structure and ground state", "method": {"name": "rev-vdW-DF2", "program": "VASP 6.6.1", "in_general": "The crystal is relaxed with density functional theory in VASP, a plane-wave PAW code, using rev-vdW-DF2, a nonlocal van der Waals functional, with spin. DFT starts from a learned potential's guess (PET-MAD or PET-OMat) where that lies near the starting structure, and from the starting structure too where the guess goes far. A few collinear magnetic orders are tried wherever a moment survives, and the relaxation keeps the starting symmetry unless such an order lowers it. All this is at 0 K, for perfectly ordered crystals, without zero-point energy, spin–orbit coupling or a Hubbard U. VASP gives the energies, forces and stresses, and our own optimiser moves the atoms and the cell, with the stress corrected for the finite cutoff."}, "values": {"volume_Å3_per_atom": 10.74, "density_g_per_cm3": 11.45, "formation_energy_eV_per_atom": -1.045, "band_gap_eV": 0.0, "magnetic_order": "none"}, "structure": {"cell": {"a": 4.481, "c": 3.209}, "sites": [["Os", "2a", 0, 0, 0], ["O", "4f", 0.3087, 0.3087, 0]], "relaxed_in": "rev-vdW-DF2", "starting_structure": "a measured one from the Crystallography Open Database", "before_relaxation": {"space_group": "P4_2/mnm", "cell": {"a": 4.5, "c": 3.184}, "sites": [["Os", "2a", 0, 0, 0], ["O", "4f", 0.3081, 0.3081, 0]]}}, "measured": ["Measured at an unlisted temperature: a = 4.500 Å and c = 3.184 Å (Baur and Khan, Acta Crystallographica B, 1971; COD 9007542). The relaxed volume is 0.1% smaller. In the measured cell, the relaxed fractional coordinates put every atom within 0.01 Å of its measured place."], "notes_on_the_results": {"notes": ["Relaxed OsO₂: space group P4_2/mnm, 6 atoms in the primitive cell, 10.74 Å³ per atom, 11.45 g/cm³", "Neighbours: Os has 6 O (2 at 1.96 and 4 at 2.01 Å) [OsO₆ octahedron, angles 74 to 106°]. O has 3 Os (1 at 1.96 and 2 at 2.01 Å). The shortest Os–Os distance is 3.21 Å.", "Formation energy: −1.045 eV per atom, from hcp Os (space group P6_3/mmc) and O₂ molecules.", "Magnetism: no moments. No lower state came from starting with parallel or opposed spins.", "Band gap (rev-vdW-DF2): none, so it is a metal. The density of states at the Fermi level, averaged over about 0.1 eV, is 0.44 per eV per atom."]}, "run_times": {"this_calculation": ["VASP, rev-vdW-DF2 single point, 10 runs: from 22 s (6 atoms, 200 k-points, light settings) to 2.6 min (12 atoms, 96 k-points, spin-polarised, light settings) on 16 vCPUs, summing to 11 min.", "The learned potential PET-OMat, finite-difference Hessian to precondition DFT's relaxation, 2 runs (6 atoms): 8 s each on 4 vCPUs (AMD EPYC).", "VASP, rev-vdW-DF2 relaxation, 2 runs (6 atoms): 78 s (300 k-points, 4 steps) and 93 s (686 k-points, 3 steps) on 16 vCPUs.", "VASP, rev-vdW-DF2 single point with band energies (6 atoms, 648 k-points, bands at 176 k-points): 48 s on 16 vCPUs (AMD EPYC).", "Together these used 3.9 vCPU-hours."]}}